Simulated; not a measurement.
{"defect": "a vacancy of Ga", "place": "3.9 Å into the GaN from interface 2, the N face, (000-1), of GaN under SiO₂", "stack": "SiO₂ on the polar faces of GaN", "series": ["the Ga vacancy in a stack of SiO₂ on the polar faces of GaN, by its depth at interface 2, the N face, (000-1), of GaN under SiO₂"], "model": "The clean cell has 266 atoms and is 11.5 × 11.5 Å in the plane. It repeats 12 Å of GaN and 13 Å of amorphous SiO₂, with no vacuum. In the plane the GaN has r²SCAN's lattice constant (a = 3.184 Å). The film is one small, fully bonded network of about 2.3 g/cm³, which stands in for the glass. Interface 1 has 12 Ga–O bonds to the film. Interface 2 has seven N–Si and four N–Ga bonds to the film, with four Ga atoms in the film beside it. Both faces' bonding was chosen by counting electrons, to fill every bond and to offset the crystal's polarisation. The cell has one threefold Ga atom and three threefold O atoms. The cell is one of 48 networks that were annealed by switching bonds under a model of springs, with six H atoms on chosen sorts of site. The learned potential PET-MAD relaxed the lowest, and r²SCAN chose among eight for a low energy, a clean gap, a small field in the channel and a usual density. The cell was aged until 47 anneals and pushes with PET-MAD proposed nothing that r²SCAN put 0.01 eV lower. r²SCAN then relaxed its atoms and its period. A real interface has many local structures, and this is only one.", "method": "Plane-wave PAW DFT in our DFT code, with waves that fade out about a cutoff of 510 eV and end at 561, the one k-point (¼, ¼, ¼) and 0.01 eV of Gaussian smearing. The meta-GGA r²SCAN and the screened hybrid HSE06 each relaxed all the atoms, at a fixed lattice. The learned potential PET-MAD, which knows no charge, relaxed 86 starts near this site and proposed 30 forms. Rough neutral single points, and then the relaxed states' orbitals, suggested which charges could be stable with the Fermi level between about -0.2 and 3.5 eV on HSE06's scale below. No charge past ±4 was tried, nor past ±2 in a cell that differs from the clean one only by an O atom or an added H. r²SCAN relaxed the likeliest forms, and some that were built by rule, with the charge +4, +3, +2, +1, 0, −1, −2 or −3. In each charge that it held, it also relaxed any new form among the lowest two that another learned potential found from those forms and 32 or more distortions. That search had two rounds, whose starts and forms are counted together, repeats included. The second had more and other distortions, and handed up to twice as many forms to r²SCAN. In the end, in the model of the images, one Gaussian and its dipole were replaced, unless that gave a lower energy, by three Gaussian charges of either sign, at the defect's centre and 4 Å above and below it, which add up to its own and are fitted to the far atoms' potential. The forms were then ranked again. HSE06 relaxed the lowest of them and further starts, with the charge +4, +3, +2, +1, 0, −1, −2 or −3. Each charge's lowest state was then solved again, in every functional, with a free spin and a search for lower electronic states. A charge counts only if it stays at the defect. Its periodic images are removed by this study's own solution of Komsa and Pasquarello's model, with a Gaussian charge and a fitted dipole between layers of calculated permittivity, lined up at the far atoms. As a check, HSE06 relaxed each state again in a cell of twice the area, without that search. A layer's band edges are calculated apart, in the same functional on a k-mesh, and lined up by the potential at its inner atoms. They are the bulk material's, and lack a thin layer's confinement, though a monolayer's are those of the lone sheet. A crystal's have r²SCAN's shift from spin–orbit coupling, which nothing else has, and a glass's lie in the tails of its bands. No energy has vibrations or temperature.", "known_errors": "Against 10 measured levels of dangling bonds at Si and SiC under SiO₂, HSE06 was 0.58 eV off on average (28% of the gap). That failed our check, as it did no better between like cases than predicting no change. On Si its +1/0 levels were on average 0.31 eV too low (28%), and its 0/−1 levels 0.13 eV too high (12%). On SiC those of a C adatom over a second-layer C, which may not be the measured centre, were 2.01 eV too high (62%). On the hollow site, which was tried afterwards, its +1/0 level was 0.43 eV too low (13%), and its 0/−1 level 0.92 eV too high (28%). Against 46 measured levels of main-group defects in bulk crystals, placed in the middle of such stacks' channels, HSE06 gave a value for 43, and was 0.13 eV off on average (7% of the gap). That missed our marks, but beat predicting no change between like cases. Against 24 measured levels of transition metals placed likewise, HSE06 was 0.18 eV off on average (13% of the gap). That passed our check. Against 9 measured levels in insulators, which are less surely assigned, HSE06 gave a value for 7, and was 0.54 eV off on average (8% of the insulator's calculated gap), mostly too low. That missed our marks, but beat predicting no change between like cases. Against 36 measured valence offsets at insulators, HSE06 was 0.73 eV off on average (36% of their size), mostly too low. That missed our marks, but beat predicting no change between like cases. HSE06's isotropic hyperfine couplings were a median of 22% from 9 measured ones. That missed our marks, but beat predicting no change between like cases. This stack's HSE06 barrier for holes from GaN into amorphous SiO₂, at its (0001) face, is 1.16 eV (53%) under the median of 4 laboratories' measurements, which span 1.4 eV. This stack's HSE06 barrier for holes from GaN into amorphous SiO₂, at its (000-1) face, is 1.60 eV (60%) under the median of 2 laboratories' measurements, which span 1.1 eV. This stack's HSE06 barrier for electrons from GaN into amorphous SiO₂, at its (0001) face, is 0.31 eV (11%) over one laboratory's measurement. This stack's HSE06 barrier for electrons from GaN into amorphous SiO₂, at its (000-1) face, is 1.10 eV (52%) over one laboratory's measurement. A 4×4 k-mesh moved r²SCAN's formation energies of seven defects by up to 0.03 eV (about 1%) in a stack on Si that is 12 Å wide, and a Si vacancy's by 0.18 eV (about 5%) in one of 11 Å. The search for forms had one round unless the method says two, and it can miss a lower one, above all in a glass. After one round, a harder search put some charge over 0.1 eV lower in r²SCAN in 18 of 70 random defects, by 0.55 eV on average (19% of those formation energies) and up to 1.3. After two, a third round did so in 8 of 50 others, by 0.47 eV on average (23% of those formation energies) and up to 1.0. A state with fewer than two unpaired electrons had our DFT code's light search for lower electronic states, and its standard one lowered none of 180 such states. In 139 defects, VASP's r²SCAN levels on the same structures differed by 0.02 eV on average (0.8% of the first layer's HSE06 gap).", "notes": ["In HSE06's charge +4, +3, +2 and +1 a neighbouring N has moved into the vacant site and left its own, which makes another defect. So a level between such a charge and another joins two different defects.", "In charge +1 the atoms ended in different forms in HSE06 and r²SCAN, so part of their difference is one of structure.", "At a level outside the gap of GaN, one of the two charges would in time give its carrier to those bands. It stays at the defect here, since this thin cell's gap is wider or its own atoms hold it."], "conventions": "Edges, levels and orbitals count from each functional's own valence edge of GaN, where that layer comes nearest to the defect. A formation energy has the Fermi level there, and exchanges atoms with α-Ga. A solid element has its r²SCAN structure, a dense k-mesh, and no spin unless it's Cr, Mn, Fe, Co or Ni. A hybrid's energy for a metal is a doubtful zero, as the program often warned there of an unstable state, and its search lowered Co and Ni by 0.1 to 0.3 eV an atom. Atoms keep their numbers in the clean stack. The near atoms' places count from the defect's centre, with z across the layers. Each is at its periodic image nearest that, so a bond may cross the cell's edge. An IAO charge is an atom's charge in our DFT code's intrinsic atomic orbitals. A distortion includes any shift of whole layers against each other, which so small a cell can exaggerate.", "the_site_in_the_clean_stack_in_HSE06": {"atoms": [{"atom": "Ga56", "bonds_angstrom": ["N 1.941", "N 1.950", "N 1.961", "N 1.971"], "bond_angles_degrees": [108.2, 108.9, 109.1, 109.6, 109.7, 111.2], "iao_charge": 0.85}], "distances_between_its_neighbours_angstrom": [3.17, 3.17, 3.19, 3.19, 3.2, 3.25]}, "band_edges_eV": {"HSE06": {"GaN": {"valence": 0.0, "conduction": 3.21}, "amorphous SiO₂": {"valence": -1.07, "conduction": 6.4}}, "HISS": {"GaN": {"valence": 0.0, "conduction": 4.06}, "amorphous SiO₂": {"valence": -1.3, "conduction": 7.25}}, "TASK": {"GaN": {"valence": 0.0, "conduction": 3.11}, "amorphous SiO₂": {"valence": -0.91, "conduction": 7.59}}, "r²SCAN": {"GaN": {"valence": 0.0, "conduction": 2.36}, "amorphous SiO₂": {"valence": -0.76, "conduction": 5.6}}, "G₀W₀ from HSE06, in the bulk crystal, on HSE06's scale, with no like correction to the defect's levels": {"known_error": "G₀W₀'s edges aren't shown to be better than the hybrids'. It has no vertex terms or vibrations, its gap of Si is 1.41 eV, or 26% over the 1.12 measured at room temperature, and a start from r²SCAN made seven crystals' gaps 6 to 15% narrower.", "GaN": {"valence": -0.8, "conduction": 3.11}}}, "lowest held charges as the Fermi level rises through the gap of GaN": {"HSE06": ["+3", "+2", "0", "−1", "−2", "−3"], "HISS": ["+4", "+3", "0", "−1", "−2", "−3"], "TASK": ["+3", "0", "−1", "−2", "−3"], "r²SCAN": ["+3", "0", "−1", "−2", "−3"]}, "charge_transition_levels": [{"charges": "+4/+3", "eV": {"HSE06": -0.28, "HISS": 0.12, "TASK": -0.75, "r²SCAN": -0.78}, "against GaN": {"under the valence edge": ["HSE06", "TASK", "r²SCAN"], "in the gap": ["HISS"]}, "in_HSE06": {"both_charges_can_be_the_lowest": true, "mass_weighted_distortion_angstrom_root_u": 2.5, "from the edges of GaN, eV": {"over_valence": -0.28, "under_conduction": 3.49}, "from the edges of amorphous SiO₂, eV": {"over_valence": 0.79, "under_conduction": 6.68}, "at the fixed atoms of charge +4": {"vertical_level_eV": 0.49, "relaxation_energy_eV": 0.77}, "eV in a cell of twice the area": -0.17}}, {"charges": "+3/+2", "eV": {"HSE06": 0.88, "HISS": 1.14, "TASK": 0.4, "r²SCAN": 0.28}, "against GaN": {"in the gap": ["HSE06", "HISS", "TASK", "r²SCAN"]}, "in_HSE06": {"both_charges_can_be_the_lowest": true, "mass_weighted_distortion_angstrom_root_u": 4.6, "note": "The two charges differ in their bonds, so the distortion and any relaxation energy include that rebonding, which may have a barrier.", "from the edges of GaN, eV": {"over_valence": 0.88, "under_conduction": 2.33}, "from the edges of amorphous SiO₂, eV": {"over_valence": 1.95, "under_conduction": 5.53}, "at the fixed atoms of charge +3": {"vertical_level_eV": 2.03, "relaxation_energy_eV": 1.15}, "at the fixed atoms of charge +2": {"vertical_level_eV": -0.2, "relaxation_energy_eV": 1.07}, "eV in a cell of twice the area": 0.95}}, {"charges": "+3/0", "eV": {"HSE06": 0.92, "HISS": 1.1, "TASK": 0.25, "r²SCAN": 0.17}, "against GaN": {"in the gap": ["HSE06", "HISS", "TASK", "r²SCAN"]}}, {"charges": "+2/+1", "eV": {"HSE06": 1.12, "HISS": 1.73, "TASK": 0.34, "r²SCAN": 0.18}, "against GaN": {"in the gap": ["HSE06", "HISS", "TASK", "r²SCAN"]}, "in_HSE06": {"both_charges_can_be_the_lowest": false, "mass_weighted_distortion_angstrom_root_u": 15.5, "note": "The two charges differ in their bonds, so the distortion and any relaxation energy include that rebonding, which may have a barrier.", "from the edges of GaN, eV": {"over_valence": 1.12, "under_conduction": 2.09}, "from the edges of amorphous SiO₂, eV": {"over_valence": 2.19, "under_conduction": 5.28}, "at the fixed atoms of charge +2": {"vertical_level_eV": 2.76, "relaxation_energy_eV": 1.64}, "at the fixed atoms of charge +1": {"vertical_level_eV": -0.14, "relaxation_energy_eV": 1.26}, "eV in a cell of twice the area": 1.11}}, {"charges": "+2/0", "eV": {"HSE06": 0.95, "HISS": 1.08, "TASK": 0.17, "r²SCAN": 0.11}, "against GaN": {"in the gap": ["HSE06", "HISS", "TASK", "r²SCAN"]}, "in_HSE06": {"both_charges_can_be_the_lowest": true, "mass_weighted_distortion_angstrom_root_u": 15.8, "note": "The two charges differ in their bonds, so the distortion and any relaxation energy include that rebonding, which may have a barrier.", "from the edges of GaN, eV": {"over_valence": 0.95, "under_conduction": 2.26}, "from the edges of amorphous SiO₂, eV": {"over_valence": 2.02, "under_conduction": 5.46}, "eV in a cell of twice the area": 0.92}}, {"charges": "+1/0", "eV": {"HSE06": 0.77, "HISS": 0.43, "TASK": 0.01, "r²SCAN": 0.03}, "against GaN": {"in the gap": ["HSE06", "HISS", "TASK", "r²SCAN"]}, "in_HSE06": {"both_charges_can_be_the_lowest": false, "mass_weighted_distortion_angstrom_root_u": 11.5, "note": "The two charges differ in their bonds, so the distortion and any relaxation energy include that rebonding, which may have a barrier.", "from the edges of GaN, eV": {"over_valence": 0.77, "under_conduction": 2.44}, "from the edges of amorphous SiO₂, eV": {"over_valence": 1.84, "under_conduction": 5.63}, "at the fixed atoms of charge +1": {"vertical_level_eV": 3.03, "relaxation_energy_eV": 2.26}, "at the fixed atoms of charge 0": {"vertical_level_eV": 0.16, "relaxation_energy_eV": 0.62}, "eV in a cell of twice the area": 0.72}}, {"charges": "0/−1", "eV": {"HSE06": 1.36, "HISS": 1.74, "TASK": 0.8, "r²SCAN": 0.92}, "against GaN": {"in the gap": ["HSE06", "HISS", "TASK", "r²SCAN"]}, "in_HSE06": {"both_charges_can_be_the_lowest": true, "mass_weighted_distortion_angstrom_root_u": 2.8, "from the edges of GaN, eV": {"over_valence": 1.36, "under_conduction": 1.85}, "from the edges of amorphous SiO₂, eV": {"over_valence": 2.43, "under_conduction": 5.04}, "at the fixed atoms of charge 0": {"vertical_level_eV": 1.94, "relaxation_energy_eV": 0.58}, "at the fixed atoms of charge −1": {"vertical_level_eV": 0.84, "relaxation_energy_eV": 0.52}, "eV in a cell of twice the area": 1.37}}, {"charges": "−1/−2", "eV": {"HSE06": 1.87, "HISS": 2.29, "TASK": 1.34, "r²SCAN": 1.4}, "against GaN": {"in the gap": ["HSE06", "HISS", "TASK", "r²SCAN"]}, "in_HSE06": {"both_charges_can_be_the_lowest": true, "mass_weighted_distortion_angstrom_root_u": 1.9, "from the edges of GaN, eV": {"over_valence": 1.87, "under_conduction": 1.34}, "from the edges of amorphous SiO₂, eV": {"over_valence": 2.94, "under_conduction": 4.53}, "at the fixed atoms of charge −1": {"vertical_level_eV": 2.49, "relaxation_energy_eV": 0.62}, "at the fixed atoms of charge −2": {"vertical_level_eV": 1.28, "relaxation_energy_eV": 0.59}, "eV in a cell of twice the area": 1.88}}, {"charges": "−2/−3", "eV": {"HSE06": 2.43, "HISS": 2.77, "TASK": 1.74, "r²SCAN": 1.98}, "against GaN": {"in the gap": ["HSE06", "HISS", "TASK", "r²SCAN"]}, "in_HSE06": {"both_charges_can_be_the_lowest": true, "mass_weighted_distortion_angstrom_root_u": 8.4, "that without the shift of the whole GaN against the rest": 7.2, "note": "The two charges differ in their bonds, so the distortion and any relaxation energy include that rebonding, which may have a barrier.", "note_on_the_distortion": "Its largest move is O152's, about 9 Å from the defect, and may be a rearrangement of the stack's own. The atoms within 5 Å of the defect give 2.3 Å√u.", "from the edges of GaN, eV": {"over_valence": 2.43, "under_conduction": 0.78}, "from the edges of amorphous SiO₂, eV": {"over_valence": 3.5, "under_conduction": 3.97}, "at the fixed atoms of charge −2": {"vertical_level_eV": 3.07, "relaxation_energy_eV": 0.64}, "at the fixed atoms of charge −3": {"vertical_level_eV": 1.76, "relaxation_energy_eV": 0.67}, "eV in a cell of twice the area": 2.33}}], "U = E(q+1) + E(q−1) − 2E(q), in eV, by q": {"+3": {"HSE06": 1.15, "HISS": 1.03, "TASK": 1.15, "r²SCAN": 1.07}, "+2": {"HSE06": 0.24, "HISS": 0.59, "TASK": -0.07, "r²SCAN": -0.1}, "+1": {"HSE06": -0.35, "HISS": -1.3, "TASK": -0.33, "r²SCAN": -0.15}, "0": {"HSE06": 0.59, "HISS": 1.31, "TASK": 0.8, "r²SCAN": 0.89}, "−1": {"HSE06": 0.51, "HISS": 0.55, "TASK": 0.53, "r²SCAN": 0.48}, "−2": {"HSE06": 0.56, "HISS": 0.48, "TASK": 0.4, "r²SCAN": 0.58}}, "charge_states": [{"charge": "+4", "formation_energy_eV": {"HSE06": 5.27, "HISS": 4.49, "r²SCAN": 7.66}, "in_HSE06": {"net_spin_moment_mu_B": 1, "atoms": [{"atom": "N38", "bonds_angstrom": {"N39": 1.403, "Ga53": 2.055, "Ga50": 2.057, "Ga23": 2.107}, "bond_angles_degrees": [98.0, 101.9, 102.1, 108.2, 122.0, 122.1], "iao_charge": -0.52, "iao_charge_in_the_clean_stack": -0.86}, {"atom": "N42", "bonds_angstrom": {"Ga58": 1.937, "Ga59": 1.945, "Ga27": 1.949}, "bond_angles_degrees": [113.7, 117.6, 117.7], "iao_charge": -0.57, "iao_charge_in_the_clean_stack": -0.85}, {"atom": "N39", "bonds_angstrom": {"N71": 1.257, "N38": 1.403}, "bond_angles_degrees": [120.1], "iao_charge": 0.07, "iao_charge_in_the_clean_stack": -0.85}, {"atom": "N71", "bonds_angstrom": {"N39": 1.257, "Ga83": 2.04, "Ga84": 2.151}, "bond_angles_degrees": [106.8, 117.8, 121.6], "iao_charge": -0.34, "iao_charge_in_the_clean_stack": -0.85}, {"atom": "N12", "bonds_angstrom": {"Ga24": 1.83, "Ga17": 1.914, "Ga19": 1.919}, "bond_angles_degrees": [113.2, 116.7, 118.7], "iao_charge": -0.87, "iao_charge_in_the_clean_stack": -0.86}, {"atom": "Ga157", "bonds_angstrom": {"O158": 1.721, "O159": 1.753, "O160": 1.836}, "bond_angles_degrees": [102.5, 119.2, 127.6], "iao_charge": 1.31, "iao_charge_in_the_clean_stack": 1.11}, {"atom": "Ga24", "bonds_angstrom": {"N12": 1.83, "N6": 1.927, "N11": 1.963, "O160": 2.201}, "bond_angles_degrees": [75.5, 107.2, 110.6, 114.6, 115.1, 123.0], "iao_charge": 0.93, "iao_charge_in_the_clean_stack": 0.84}, {"atom": "Ga51", "bonds_angstrom": {"N37": 1.863, "N36": 1.869, "N66": 1.871}, "bond_angles_degrees": [114.9, 118.4, 119.5], "iao_charge": 0.89, "iao_charge_in_the_clean_stack": 0.84}], "distances_across_the_defect_angstrom": {"N39–N71": 1.26, "N38–N39": 1.4, "N38–N71": 2.31, "N42–N39": 2.9, "N38–N42": 3.32, "N42–N71": 3.41}, "new_bonds_angstrom": {"Ga24–O160": 2.2, "N38–N39": 1.4, "N39–N71": 1.26}, "broken_bonds_angstrom": {"N12–Ga157": 4.1, "Ga24–N39": 4.12, "N39–Ga51": 3.07, "N39–Ga57": 3.69, "N71–Ga87": 2.9}, "largest_move_of_a_host_atom_angstrom": {"within 5 Å": 2.04, "beyond": 1.19}, "hirshfeld_spins": {"N42": 0.76}, "hyperfine_couplings_MHz": [{"atom": "N42", "isotope": "N-14", "isotropic": 34.0, "principal_values": [-5.6, -5.5, 113.1]}, {"atom": "Ga27", "isotope": "Ga-69", "isotropic": -104.8, "principal_values": [-110.9, -106.4, -97.1]}, {"atom": "Ga58", "isotope": "Ga-69", "isotropic": -108.3, "principal_values": [-109.4, -108.9, -106.6]}, {"atom": "Ga59", "isotope": "Ga-69", "isotropic": -106.0, "principal_values": [-107.6, -106.4, -104.1]}], "localised_orbitals": [{"eV": 0.36, "spin": "down", "filling": 0.0, "share_on_the_near_atoms": 0.83, "largest_shares": {"N42": 0.65}}, {"eV": 1.35, "spin": "up", "filling": 0.0, "share_on_the_near_atoms": 0.8, "largest_shares": {"N39": 0.3, "N71": 0.23, "N38": 0.07, "Ga87": 0.06}}, {"eV": 1.4, "spin": "down", "filling": 0.0, "share_on_the_near_atoms": 0.79, "largest_shares": {"N39": 0.29, "N71": 0.2, "Ga87": 0.06, "N38": 0.06}}], "included_correction_for_periodic_images_eV": 2.21, "near_atoms_angstrom": {"N39": [-0.47, -0.34, 0.26], "N71": [-0.32, -0.28, 1.51], "N38": [-0.4, -1.57, -0.4], "N42": [2.06, 0.62, -0.77], "Ga23": [-0.4, -1.72, -2.5], "Ga53": [0.97, -3.01, 0.13], "Ga84": [-1.32, 1.3, 2.56], "Ga50": [-2.28, -2.27, 0.08], "Ga58": [3.14, -0.78, 0.02], "N11": [0.03, 0.01, -3.27], "Ga59": [2.28, 2.35, 0.08], "Ga27": [1.81, 0.59, -2.7], "Ga83": [-0.45, -1.95, 2.68], "Ga57": [-0.77, 3.32, -0.06], "Ga51": [-3.36, 0.7, 0.13], "Ga87": [2.12, 0.58, 2.79], "N36": [-3.5, -0.96, -0.71], "N66": [-3.09, 0.77, 1.98], "Ga24": [-1.31, 1.44, -3.36], "N12": [-0.89, 2.95, -2.42], "Ga19": [0.92, 3.58, -2.47], "N37": [-4.34, 2.07, -0.67], "N6": [-3.13, 0.84, -3.63], "Ga17": [-2.18, 4.36, -2.43], "O160": [-0.34, 1.46, -5.34], "O159": [1.56, 3.5, -5.54], "Ga157": [0.15, 2.88, -6.39], "O158": [-0.87, 3.98, -7.22]}}, "change of HSE06's formation energy in a cell of twice the area, eV": -0.14, "higher_forms_without_the_electronic_search": {"HSE06": [{"eV_higher": 0.05, "net_spin_moment_mu_B": 1, "new_bonds_angstrom": {"Ga24–O160": 2.19, "N38–N39": 1.44, "N39–N42": 1.45, "N39–N71": 1.41}, "broken_bonds_angstrom": {"N12–Ga157": 4.04, "Ga24–N39": 4.32, "N39–Ga51": 3.89, "N39–Ga57": 3.84}}], "r²SCAN": [{"eV_higher": 0.16, "net_spin_moment_mu_B": 1, "new_bonds_angstrom": {"Ga24–O160": 2.23, "N38–N39": 1.46, "N39–N42": 1.48, "N39–N71": 1.43}, "broken_bonds_angstrom": {"N12–Ga157": 4.07, "Ga24–N39": 4.31, "N39–Ga51": 3.85, "N39–Ga57": 3.8}}, {"eV_higher": 0.22, "net_spin_moment_mu_B": 1, "new_bonds_angstrom": {"Ga24–O160": 2.19, "N39–N71": 1.14}, "broken_bonds_angstrom": {"N12–Ga157": 4.11, "Ga24–N39": 4.17, "N39–Ga51": 3.44, "N39–Ga57": 3.18, "N71–Ga83": 2.68, "N71–Ga84": 2.42}}, {"eV_higher": 0.49, "net_spin_moment_mu_B": 1, "new_bonds_angstrom": {"N38–N71": 1.45, "N39–N71": 1.23}, "broken_bonds_angstrom": {"N12–Ga157": 4.06, "Ga24–N39": 3.29, "N71–Ga83": 3.65, "N71–Ga84": 3.71, "N71–Ga87": 3.94}}, {"eV_higher": 0.55, "net_spin_moment_mu_B": 1, "new_bonds_angstrom": {"N38–N39": 1.28, "N38–N71": 1.38, "Ga157–O217": 2.07}, "broken_bonds_angstrom": {"N12–Ga157": 4.48, "Ga23–N38": 4.22, "Ga24–N39": 3.28, "N38–Ga50": 2.91, "N38–Ga53": 3.73}}, {"eV_higher": 0.79, "net_spin_moment_mu_B": 1, "new_bonds_angstrom": {"N38–N42": 1.41, "N38–N71": 1.27}, "broken_bonds_angstrom": {"Ga23–N38": 3.73, "N38–Ga50": 3.72, "N38–Ga53": 3.05, "N71–Ga84": 2.82}}]}}, {"charge": "+3", "formation_energy_eV": {"HSE06": 5.0, "HISS": 4.61, "r²SCAN": 6.87}, "in_HSE06": {"net_spin_moment_mu_B": 0, "atoms": [{"atom": "N38", "bonds_angstrom": {"N39": 1.406, "Ga50": 2.036, "Ga53": 2.05, "Ga23": 2.1}, "bond_angles_degrees": [96.9, 101.3, 102.4, 109.3, 121.7, 123.0], "iao_charge": -0.52, "iao_charge_in_the_clean_stack": -0.86}, {"atom": "N42", "bonds_angstrom": {"Ga27": 1.86, "Ga58": 1.863, "Ga59": 1.868}, "bond_angles_degrees": [111.1, 113.7, 114.0], "iao_charge": -0.92, "iao_charge_in_the_clean_stack": -0.85}, {"atom": "N39", "bonds_angstrom": {"N71": 1.258, "N38": 1.406}, "bond_angles_degrees": [119.8], "iao_charge": 0.1, "iao_charge_in_the_clean_stack": -0.85}, {"atom": "N71", "bonds_angstrom": {"N39": 1.258, "Ga83": 2.025, "Ga84": 2.11}, "bond_angles_degrees": [108.4, 116.7, 120.8], "iao_charge": -0.35, "iao_charge_in_the_clean_stack": -0.85}, {"atom": "N12", "bonds_angstrom": {"Ga24": 1.831, "Ga17": 1.914, "Ga19": 1.93, "Ga57": 2.344}, "bond_angles_degrees": [85.7, 86.3, 113.5, 117.0, 118.3, 129.6], "iao_charge": -0.87, "iao_charge_in_the_clean_stack": -0.86}, {"atom": "Ga157", "bonds_angstrom": {"O158": 1.725, "O159": 1.751, "O160": 1.823}, "bond_angles_degrees": [104.1, 118.6, 128.6], "iao_charge": 1.3, "iao_charge_in_the_clean_stack": 1.11}, {"atom": "Ga24", "bonds_angstrom": {"N12": 1.831, "N6": 1.933, "N11": 1.947, "O160": 2.205}, "bond_angles_degrees": [75.5, 105.8, 110.0, 115.5, 115.6, 123.0], "iao_charge": 0.93, "iao_charge_in_the_clean_stack": 0.84}, {"atom": "Ga51", "bonds_angstrom": {"N37": 1.863, "N36": 1.867, "N66": 1.874}, "bond_angles_degrees": [115.2, 117.7, 119.2], "iao_charge": 0.88, "iao_charge_in_the_clean_stack": 0.84}], "distances_across_the_defect_angstrom": {"N39–N71": 1.26, "N38–N39": 1.41, "N38–N71": 2.31, "N42–N39": 2.8, "N38–N42": 3.2, "N42–N71": 3.29}, "new_bonds_angstrom": {"N12–Ga57": 2.34, "Ga24–O160": 2.2, "N38–N39": 1.41, "N39–N71": 1.26}, "broken_bonds_angstrom": {"N12–Ga157": 4.06, "Ga24–N39": 4.08, "N39–Ga51": 3.01, "N39–Ga57": 3.68, "N71–Ga87": 2.89}, "largest_move_of_a_host_atom_angstrom": {"within 5 Å": 2.03, "beyond": 1.12}, "localised_orbitals": [{"eV": -0.72, "spin": "both", "filling": 1.0, "share_on_the_near_atoms": 0.56, "largest_shares": {"N42": 0.43}}, {"eV": 1.81, "spin": "both", "filling": 0.0, "share_on_the_near_atoms": 0.8, "largest_shares": {"N39": 0.3, "N71": 0.21, "Ga87": 0.07, "N38": 0.06}}, {"eV": 2.47, "spin": "both", "filling": 0.0, "share_on_the_near_atoms": 0.55, "largest_shares": {"Ga51": 0.17, "Ga57": 0.17, "N39": 0.08, "N12": 0.06}}], "included_correction_for_periodic_images_eV": 1.29, "near_atoms_angstrom": {"N39": [-0.53, -0.34, 0.28], "N71": [-0.35, -0.28, 1.52], "N38": [-0.42, -1.58, -0.38], "N42": [1.92, 0.58, -0.7], "Ga23": [-0.4, -1.71, -2.47], "Ga84": [-1.32, 1.29, 2.55], "Ga53": [0.97, -2.99, 0.13], "Ga58": [3.08, -0.71, -0.02], "Ga27": [1.81, 0.59, -2.56], "Ga59": [2.26, 2.26, 0.04], "Ga50": [-2.28, -2.27, 0.08], "N11": [0.02, 0.0, -3.25], "Ga83": [-0.44, -1.95, 2.67], "Ga57": [-0.76, 3.31, -0.08], "Ga51": [-3.36, 0.69, 0.13], "Ga87": [2.11, 0.58, 2.77], "N36": [-3.5, -0.97, -0.7], "N66": [-3.1, 0.77, 1.99], "Ga24": [-1.31, 1.42, -3.32], "N12": [-0.89, 2.95, -2.39], "Ga19": [0.93, 3.58, -2.45], "N37": [-4.33, 2.06, -0.66], "N6": [-3.13, 0.84, -3.61], "Ga17": [-2.19, 4.36, -2.42], "O160": [-0.36, 1.46, -5.31], "O159": [1.55, 3.52, -5.52], "Ga157": [0.13, 2.89, -6.33], "O158": [-0.88, 3.98, -7.21]}}, "change of HSE06's formation energy in a cell of twice the area, eV": -0.03, "higher_forms_without_the_electronic_search": {"HSE06": [{"eV_higher": 0.45, "net_spin_moment_mu_B": 0, "new_bonds_angstrom": {"N12–Ga57": 2.31, "Ga24–O160": 2.2, "N39–N71": 1.13}, "broken_bonds_angstrom": {"N12–Ga157": 4.08, "Ga24–N39": 4.18, "N39–Ga51": 3.27, "N39–Ga57": 3.31, "N71–Ga84": 2.43, "N71–Ga87": 2.5}}], "r²SCAN": [{"eV_higher": 0.16, "net_spin_moment_mu_B": 0, "new_bonds_angstrom": {"Ga24–O160": 2.21, "N39–N71": 1.17, "N39–Ga83": 2.27}, "broken_bonds_angstrom": {"N12–Ga157": 4.07, "Ga24–N39": 5.36, "N39–Ga51": 3.8, "N39–Ga57": 3.86, "N71–Ga83": 3.07, "N71–Ga84": 2.9, "N71–Ga87": 3.15}}, {"eV_higher": 0.29, "net_spin_moment_mu_B": 0, "new_bonds_angstrom": {"Ga24–O160": 2.24, "N38–N39": 1.55, "N39–N42": 1.59, "N39–N71": 1.59}, "broken_bonds_angstrom": {"N12–Ga157": 3.97, "Ga24–N39": 4.07, "N39–Ga51": 3.58, "N39–Ga57": 3.55}}, {"eV_higher": 0.56, "net_spin_moment_mu_B": 0, "new_bonds_angstrom": {"N38–N39": 1.27, "N38–N71": 1.4, "Ga157–O217": 2.11}, "broken_bonds_angstrom": {"N12–Ga157": 4.44, "Ga23–N38": 4.19, "Ga24–N39": 3.29, "N38–Ga50": 2.87, "N38–Ga53": 3.76}}, {"eV_higher": 0.63, "net_spin_moment_mu_B": 0, "new_bonds_angstrom": {"N12–Ga57": 2.2, "N38–N71": 1.4, "N39–N71": 1.28, "Ga157–O217": 2.24}, "broken_bonds_angstrom": {"N12–Ga157": 4.73, "N39–Ga57": 2.59, "N71–Ga83": 3.39, "N71–Ga84": 3.48, "N71–Ga87": 4.08}}, {"eV_higher": 0.85, "net_spin_moment_mu_B": 0, "new_bonds_angstrom": {"N38–N71": 1.39, "N39–N71": 1.38}, "broken_bonds_angstrom": {"N71–Ga83": 3.54, "N71–Ga84": 3.47, "N71–Ga87": 3.92}}, {"eV_higher": 1.05, "net_spin_moment_mu_B": 0, "new_bonds_angstrom": {"N38–N71": 1.16}, "broken_bonds_angstrom": {"Ga23–N38": 3.84, "N38–Ga50": 3.33, "N38–Ga53": 3.26, "N71–Ga83": 2.38, "N71–Ga84": 2.42}}, {"eV_higher": 1.96, "net_spin_moment_mu_B": 0, "new_bonds_angstrom": {"N38–N42": 1.24}, "broken_bonds_angstrom": {"N38–Ga50": 3.37, "N42–Ga59": 3.39}}, {"eV_higher": 3.77, "net_spin_moment_mu_B": 0, "new_bonds_angstrom": {"N37–N39": 1.67}, "broken_bonds_angstrom": {"N37–Ga60": 3.08}}]}}, {"charge": "+2", "formation_energy_eV": {"HSE06": 5.87, "HISS": 5.75, "r²SCAN": 7.15}, "in_HSE06": {"net_spin_moment_mu_B": 1, "atoms": [{"atom": "N38", "bonds_angstrom": {"N39": 1.45, "Ga50": 1.997, "Ga53": 2.026, "Ga23": 2.109}, "bond_angles_degrees": [99.0, 99.7, 101.1, 108.9, 121.9, 123.8], "iao_charge": -0.52, "iao_charge_in_the_clean_stack": -0.86}, {"atom": "N42", "bonds_angstrom": {"Ga27": 1.848, "Ga58": 1.864, "Ga59": 1.867}, "bond_angles_degrees": [112.3, 114.6, 114.8], "iao_charge": -0.92, "iao_charge_in_the_clean_stack": -0.85}, {"atom": "N39", "bonds_angstrom": {"N71": 1.423, "N38": 1.45}, "bond_angles_degrees": [118.5], "iao_charge": -0.05, "iao_charge_in_the_clean_stack": -0.85}, {"atom": "N71", "bonds_angstrom": {"N39": 1.423, "Ga83": 1.987, "Ga84": 2.029, "Ga87": 2.167}, "bond_angles_degrees": [98.6, 102.8, 106.4, 107.2, 111.9, 127.9], "iao_charge": -0.51, "iao_charge_in_the_clean_stack": -0.85}, {"atom": "N12", "bonds_angstrom": {"Ga24": 1.819, "Ga17": 1.901, "Ga19": 1.916}, "bond_angles_degrees": [113.9, 118.4, 119.6], "iao_charge": -0.88, "iao_charge_in_the_clean_stack": -0.86}, {"atom": "Ga157", "bonds_angstrom": {"O158": 1.726, "O159": 1.749, "O160": 1.815}, "bond_angles_degrees": [105.2, 118.6, 128.5], "iao_charge": 1.29, "iao_charge_in_the_clean_stack": 1.11}, {"atom": "Ga24", "bonds_angstrom": {"N12": 1.819, "N6": 1.933, "N11": 1.948, "O160": 2.226}, "bond_angles_degrees": [75.2, 105.7, 108.8, 115.6, 115.9, 123.3], "iao_charge": 0.92, "iao_charge_in_the_clean_stack": 0.84}, {"atom": "Ga51", "bonds_angstrom": {"N36": 1.869, "N66": 1.871, "N37": 1.882}, "bond_angles_degrees": [113.3, 116.4, 119.5], "iao_charge": 0.87, "iao_charge_in_the_clean_stack": 0.84}], "distances_across_the_defect_angstrom": {"N39–N71": 1.42, "N38–N39": 1.45, "N38–N71": 2.47, "N42–N39": 2.82, "N38–N42": 3.21, "N42–N71": 3.31}, "new_bonds_angstrom": {"Ga24–O160": 2.23, "N38–N39": 1.45, "N39–N71": 1.42}, "broken_bonds_angstrom": {"N12–Ga157": 4.0, "Ga24–N39": 4.12, "N39–Ga51": 2.94, "N39–Ga57": 3.6}, "largest_move_of_a_host_atom_angstrom": {"within 5 Å": 2.02, "beyond": 1.12}, "hirshfeld_spins": {"N39": 0.58, "N71": 0.09}, "hyperfine_couplings_MHz": [{"atom": "Ga87", "isotope": "Ga-69", "isotropic": 171.5, "principal_values": [157.7, 158.1, 198.7]}, {"atom": "Ga50", "isotope": "Ga-69", "isotropic": 138.2, "principal_values": [127.9, 129.7, 157.1]}, {"atom": "N39", "isotope": "N-14", "isotropic": 53.2, "principal_values": [15.1, 15.3, 129.2]}, {"atom": "N38", "isotope": "N-14", "isotropic": 0.4, "principal_values": [-4.2, -3.4, 8.9]}], "localised_orbitals": [{"eV": -0.43, "spin": "up", "filling": 1.0, "share_on_the_near_atoms": 0.51, "largest_shares": {"N42": 0.31, "H155": 0.06}}, {"eV": -0.27, "spin": "down", "filling": 1.0, "share_on_the_near_atoms": 0.76, "largest_shares": {"N42": 0.59}}, {"eV": 0.01, "spin": "up", "filling": 1.0, "share_on_the_near_atoms": 0.8, "largest_shares": {"N39": 0.29, "N42": 0.2, "N71": 0.11, "N38": 0.09}}, {"eV": 2.56, "spin": "down", "filling": 0.0, "share_on_the_near_atoms": 0.7, "largest_shares": {"N39": 0.29, "Ga51": 0.15, "Ga57": 0.05, "N71": 0.05}}, {"eV": 2.71, "spin": "up", "filling": 0.0, "share_on_the_near_atoms": 0.54, "largest_shares": {"Ga51": 0.22, "Ga57": 0.17, "N37": 0.06, "N39": 0.06}}, {"eV": 2.89, "spin": "down", "filling": 0.0, "share_on_the_near_atoms": 0.67, "largest_shares": {"N39": 0.24, "Ga57": 0.13, "Ga51": 0.08, "N12": 0.04}}], "included_correction_for_periodic_images_eV": 0.6, "near_atoms_angstrom": {"N39": [-0.49, -0.25, 0.36], "N38": [-0.4, -1.53, -0.32], "N71": [-0.11, -0.18, 1.73], "N42": [1.98, 0.6, -0.72], "Ga23": [-0.37, -1.68, -2.42], "Ga53": [0.98, -2.95, 0.14], "Ga84": [-1.29, 1.23, 2.58], "Ga87": [1.79, 0.46, 2.55], "Ga50": [-2.22, -2.24, 0.1], "Ga58": [3.11, -0.71, -0.02], "Ga27": [1.84, 0.6, -2.56], "Ga59": [2.28, 2.27, 0.04], "N11": [0.04, 0.02, -3.24], "Ga83": [-0.45, -1.88, 2.69], "Ga51": [-3.27, 0.69, 0.15], "Ga57": [-0.75, 3.32, -0.03], "N36": [-3.48, -0.97, -0.69], "N66": [-3.09, 0.76, 2.01], "Ga24": [-1.3, 1.43, -3.32], "N12": [-0.87, 2.97, -2.45], "Ga19": [0.94, 3.59, -2.45], "N37": [-4.29, 2.05, -0.65], "N6": [-3.11, 0.84, -3.61], "Ga17": [-2.16, 4.37, -2.41], "O160": [-0.34, 1.45, -5.33], "O159": [1.58, 3.52, -5.54], "Ga157": [0.15, 2.89, -6.32], "O158": [-0.86, 3.98, -7.2]}}, "change of HSE06's formation energy in a cell of twice the area, eV": 0.05, "higher_forms_without_the_electronic_search": {"r²SCAN": [{"eV_higher": 0.07, "net_spin_moment_mu_B": 1, "new_bonds_angstrom": {"N38–N39": 1.46, "N39–N42": 1.47, "Ga157–O217": 2.18}, "broken_bonds_angstrom": {"N12–Ga157": 4.48, "Ga24–N39": 3.45, "N39–Ga51": 3.64, "N39–Ga57": 3.63}}, {"eV_higher": 0.32, "net_spin_moment_mu_B": 1, "new_bonds_angstrom": {"Ga24–O160": 2.07, "N39–N71": 1.15}, "broken_bonds_angstrom": {"Ga24–N39": 3.06, "N71–Ga83": 3.49, "N71–Ga84": 3.0, "N71–Ga87": 3.5}}, {"eV_higher": 0.4, "net_spin_moment_mu_B": 1, "new_bonds_angstrom": {"Ga24–O160": 2.29, "N38–N39": 1.14}, "broken_bonds_angstrom": {"N12–Ga157": 3.63, "Ga23–N38": 3.2, "Ga24–N39": 3.06, "N38–Ga50": 3.14, "N38–Ga53": 3.69}}, {"eV_higher": 0.5, "net_spin_moment_mu_B": 1, "new_bonds_angstrom": {"N38–N71": 1.45, "N39–N71": 1.44, "N42–N71": 1.46}, "broken_bonds_angstrom": {"N71–Ga83": 3.62, "N71–Ga84": 3.58, "N71–Ga87": 3.63}}, {"eV_higher": 0.59, "net_spin_moment_mu_B": 1, "new_bonds_angstrom": {"N38–N71": 1.39, "N39–N71": 1.39}, "broken_bonds_angstrom": {"N71–Ga83": 3.39, "N71–Ga84": 3.31, "N71–Ga87": 3.76}}, {"eV_higher": 0.76, "net_spin_moment_mu_B": 1, "new_bonds_angstrom": {"N38–N42": 1.24}, "broken_bonds_angstrom": {"N38–Ga50": 3.36, "N42–Ga59": 3.39}}, {"eV_higher": 0.89, "net_spin_moment_mu_B": 1, "new_bonds_angstrom": {"N38–N39": 1.36, "N38–N71": 1.5, "Ga157–O217": 2.16}, "broken_bonds_angstrom": {"N12–Ga157": 4.31, "Ga23–N38": 3.98, "Ga24–N39": 2.99, "N38–Ga50": 2.75, "N38–Ga53": 3.63}}, {"eV_higher": 1.82, "net_spin_moment_mu_B": 1, "new_bonds_angstrom": {"N37–N39": 1.68}, "broken_bonds_angstrom": {"N37–Ga60": 3.06}}, {"eV_higher": 2.07, "net_spin_moment_mu_B": 1, "new_bonds_angstrom": {"N38–N71": 1.42}, "broken_bonds_angstrom": {"Ga23–N38": 3.57}}]}}, {"charge": "+1", "formation_energy_eV": {"HSE06": 6.99, "HISS": 7.49, "r²SCAN": 7.34}, "in_HSE06": {"net_spin_moment_mu_B": 0, "atoms": [{"atom": "N38", "bonds_angstrom": {"N39": 1.124}, "iao_charge": 0.16, "iao_charge_in_the_clean_stack": -0.86}, {"atom": "N42", "bonds_angstrom": {"Ga27": 1.867, "Ga58": 1.878, "Ga59": 1.883}, "bond_angles_degrees": [111.2, 113.5, 116.2], "iao_charge": -0.87, "iao_charge_in_the_clean_stack": -0.85}, {"atom": "N39", "bonds_angstrom": {"N38": 1.124, "Ga57": 2.216}, "bond_angles_degrees": [129.7], "iao_charge": -0.13, "iao_charge_in_the_clean_stack": -0.85}, {"atom": "N71", "bonds_angstrom": {"Ga84": 1.863, "Ga83": 1.875, "Ga87": 1.881}, "bond_angles_degrees": [111.7, 112.1, 112.4], "iao_charge": -0.89, "iao_charge_in_the_clean_stack": -0.85}, {"atom": "Ga23", "bonds_angstrom": {"N8": 1.942, "N5": 1.967, "N11": 1.985}, "bond_angles_degrees": [102.8, 106.2, 106.6], "iao_charge": 0.62, "iao_charge_in_the_clean_stack": 0.85}, {"atom": "Ga24", "bonds_angstrom": {"N12": 1.887, "N6": 1.925, "N11": 1.977, "O160": 2.031}, "bond_angles_degrees": [78.6, 86.9, 109.0, 115.7, 121.8, 122.3], "iao_charge": 0.89, "iao_charge_in_the_clean_stack": 0.84}, {"atom": "Ga50", "bonds_angstrom": {"N65": 1.947, "N33": 1.947, "N36": 1.996}, "bond_angles_degrees": [106.0, 107.1, 108.2], "iao_charge": 0.65, "iao_charge_in_the_clean_stack": 0.85}, {"atom": "Ga53", "bonds_angstrom": {"N68": 1.937, "N35": 1.949, "N41": 1.951}, "bond_angles_degrees": [105.6, 109.5, 110.9], "iao_charge": 0.71, "iao_charge_in_the_clean_stack": 0.86}], "distances_across_the_defect_angstrom": {"N38–N39": 1.12, "N38–N42": 2.39, "N38–N71": 2.44, "N39–N71": 3.03, "N42–N39": 3.06, "N42–N71": 3.44}, "new_bonds_angstrom": {"Ga24–O160": 2.03, "N38–N39": 1.12}, "broken_bonds_angstrom": {"Ga23–N38": 3.09, "Ga24–N39": 2.98, "N38–Ga50": 3.08, "N38–Ga53": 3.58, "N39–Ga51": 2.39}, "largest_move_of_a_host_atom_angstrom": {"within 5 Å": 2.11, "beyond": 0.5}, "localised_orbitals": [{"eV": -0.29, "spin": "both", "filling": 1.0, "share_on_the_near_atoms": 0.51, "largest_shares": {"N42": 0.21, "Ga23": 0.06, "Ga50": 0.06, "Ga53": 0.04}}, {"eV": -0.09, "spin": "both", "filling": 1.0, "share_on_the_near_atoms": 0.56, "largest_shares": {"N42": 0.23, "Ga23": 0.08, "Ga50": 0.06, "Ga53": 0.06}}, {"eV": 0.06, "spin": "both", "filling": 1.0, "share_on_the_near_atoms": 0.61, "largest_shares": {"N71": 0.43}}, {"eV": 2.75, "spin": "both", "filling": 0.0, "share_on_the_near_atoms": 0.81, "largest_shares": {"N38": 0.34, "N39": 0.2, "Ga51": 0.07, "N42": 0.06}}, {"eV": 3.26, "spin": "both", "filling": 0.0, "share_on_the_near_atoms": 0.77, "largest_shares": {"N38": 0.33, "N39": 0.24, "N71": 0.05}}], "included_correction_for_periodic_images_eV": 0.11, "near_atoms_angstrom": {"N38": [-0.42, 0.29, -0.25], "N39": [-1.06, 1.2, -0.44], "N42": [1.91, 0.54, -0.69], "N71": [0.02, 0.01, 2.13], "Ga50": [-2.07, -2.3, -0.02], "Ga23": [-0.44, -1.93, -2.4], "Ga58": [3.06, -0.76, 0.02], "Ga27": [1.79, 0.49, -2.55], "Ga53": [0.87, -3.04, 0.03], "Ga59": [2.24, 2.23, 0.07], "N11": [0.0, -0.15, -3.17], "Ga83": [-0.4, -1.74, 2.66], "Ga87": [1.76, 0.49, 2.65], "Ga84": [-1.25, 1.25, 2.7], "Ga51": [-3.32, 0.68, 0.14], "Ga57": [-0.77, 3.3, 0.19], "N36": [-3.44, -1.01, -0.7], "N65": [-2.14, -2.28, 1.92], "N41": [2.61, -2.53, -0.69], "N68": [0.89, -3.03, 1.97], "Ga24": [-1.3, 1.32, -3.41], "N5": [-2.19, -2.33, -3.2], "N8": [0.82, -3.18, -3.17], "N12": [-0.8, 3.14, -3.32], "N6": [-3.14, 0.79, -3.6], "N33": [-2.65, -4.08, -0.56], "N35": [0.46, -4.87, -0.49], "O160": [-0.41, 1.28, -5.23]}}, "change of HSE06's formation energy in a cell of twice the area, eV": 0.04, "higher_forms_without_the_electronic_search": {"HSE06": [{"eV_higher": 0.1, "net_spin_moment_mu_B": 0}, {"eV_higher": 0.15, "net_spin_moment_mu_B": 4}], "r²SCAN": [{"eV_higher": 0.1, "net_spin_moment_mu_B": 0, "new_bonds_angstrom": {"Ga24–O160": 2.05, "N38–N39": 1.15}, "broken_bonds_angstrom": {"Ga23–N38": 3.1, "Ga24–N39": 2.97, "N38–Ga50": 3.07, "N38–Ga53": 3.57}}, {"eV_higher": 0.19, "net_spin_moment_mu_B": 0, "new_bonds_angstrom": {"Ga24–O160": 2.09, "N39–N71": 1.15}, "broken_bonds_angstrom": {"Ga24–N39": 2.93, "N71–Ga83": 3.43, "N71–Ga84": 2.94, "N71–Ga87": 3.43}}, {"eV_higher": 0.48, "net_spin_moment_mu_B": 0, "new_bonds_angstrom": {"N38–N71": 1.55, "N39–N71": 1.57, "N42–N71": 1.56}, "broken_bonds_angstrom": {"N71–Ga83": 3.41, "N71–Ga84": 3.36, "N71–Ga87": 3.42}}, {"eV_higher": 0.69, "net_spin_moment_mu_B": 0, "new_bonds_angstrom": {"N38–N42": 1.24}, "broken_bonds_angstrom": {"N38–Ga50": 3.36, "N42–Ga59": 3.39}}, {"eV_higher": 1.16, "net_spin_moment_mu_B": 0, "new_bonds_angstrom": {"N38–N39": 1.58, "N39–N71": 1.53}, "broken_bonds_angstrom": {"N12–Ga157": 3.9, "Ga24–N39": 3.98, "N39–Ga51": 2.41, "N39–Ga57": 3.39}}, {"eV_higher": 1.33, "net_spin_moment_mu_B": 0}, {"eV_higher": 1.99, "net_spin_moment_mu_B": 4, "new_bonds_angstrom": {"N38–N39": 1.31}, "broken_bonds_angstrom": {"Ga23–N38": 3.16, "N38–Ga50": 3.07, "N38–Ga53": 3.74}}, {"eV_higher": 2.11, "net_spin_moment_mu_B": 0, "new_bonds_angstrom": {"N38–N71": 1.28}, "broken_bonds_angstrom": {"Ga23–N38": 3.76, "N38–Ga50": 2.53, "N38–Ga53": 2.48}}]}}, {"charge": "0", "formation_energy_eV": {"HSE06": 7.76, "HISS": 7.92, "r²SCAN": 7.37}, "in_HSE06": {"net_spin_moment_mu_B": 3, "atoms": [{"atom": "N38", "bonds_angstrom": {"Ga50": 1.883, "Ga23": 1.886, "Ga53": 1.887}, "bond_angles_degrees": [110.8, 111.2, 112.6], "iao_charge": -0.84, "iao_charge_in_the_clean_stack": -0.86}, {"atom": "N42", "bonds_angstrom": {"Ga58": 1.923, "Ga27": 1.936, "Ga59": 1.94}, "bond_angles_degrees": [114.9, 115.8, 116.6], "iao_charge": -0.6, "iao_charge_in_the_clean_stack": -0.85}, {"atom": "N39", "bonds_angstrom": {"Ga51": 1.928, "Ga57": 1.946, "Ga24": 1.972}, "bond_angles_degrees": [112.8, 118.4, 118.6], "iao_charge": -0.6, "iao_charge_in_the_clean_stack": -0.85}, {"atom": "N71", "bonds_angstrom": {"Ga84": 1.918, "Ga83": 1.923, "Ga87": 1.924}, "bond_angles_degrees": [115.7, 115.9, 116.3], "iao_charge": -0.61, "iao_charge_in_the_clean_stack": -0.85}], "distances_across_the_defect_angstrom": {"N38–N42": 3.41, "N38–N71": 3.45, "N38–N39": 3.49, "N42–N39": 3.64, "N42–N71": 3.64, "N39–N71": 3.77}, "largest_move_of_a_host_atom_angstrom": {"within 5 Å": 0.3, "beyond": 0.05}, "hirshfeld_spins": {"N39": 0.73, "N42": 0.72, "N71": 0.7, "N38": 0.23}, "hyperfine_couplings_MHz": [{"atom": "N42", "isotope": "N-14", "isotropic": 12.3, "principal_values": [-0.2, -0.2, 37.2]}, {"atom": "N39", "isotope": "N-14", "isotropic": 11.7, "principal_values": [-0.9, -0.9, 37.0]}, {"atom": "N71", "isotope": "N-14", "isotropic": 12.0, "principal_values": [-0.3, -0.3, 36.6]}, {"atom": "N38", "isotope": "N-14", "isotropic": 10.1, "principal_values": [6.0, 6.1, 18.3]}], "localised_orbitals": [{"eV": -0.24, "spin": "up", "filling": 1.0, "share_on_the_near_atoms": 0.39, "largest_shares": {"N38": 0.31, "N33": 0.05}}, {"eV": 0.36, "spin": "down", "filling": 1.0, "share_on_the_near_atoms": 0.75, "largest_shares": {"N38": 0.47}}, {"eV": 1.7, "spin": "down", "filling": 0.0, "share_on_the_near_atoms": 0.82, "largest_shares": {"N71": 0.22, "N42": 0.21, "N38": 0.19, "N39": 0.1}}, {"eV": 2.01, "spin": "down", "filling": 0.0, "share_on_the_near_atoms": 0.82, "largest_shares": {"N71": 0.42, "N42": 0.2, "N39": 0.11}}, {"eV": 2.12, "spin": "down", "filling": 0.0, "share_on_the_near_atoms": 0.82, "largest_shares": {"N39": 0.46, "N42": 0.26}}], "included_correction_for_periodic_images_eV": 0.0, "near_atoms_angstrom": {"N38": [-0.43, -1.85, -0.62], "N42": [2.0, 0.54, -0.73], "N39": [-1.52, 1.46, -0.84], "N71": [0.02, -0.02, 2.27], "Ga50": [-2.15, -2.25, 0.02], "Ga23": [-0.41, -1.81, -2.51], "Ga53": [0.89, -3.01, 0.05], "Ga57": [-0.85, 3.06, 0.04], "Ga51": [-3.1, 0.74, 0.01], "Ga59": [2.22, 2.3, 0.06], "Ga58": [3.11, -0.83, 0.03], "Ga27": [1.78, 0.51, -2.65], "Ga84": [-1.33, 1.28, 2.66], "N11": [-0.01, -0.01, -3.25], "Ga83": [-0.44, -1.85, 2.66], "Ga87": [1.83, 0.49, 2.66], "Ga24": [-1.35, 1.33, -2.8]}}, "change of HSE06's formation energy in a cell of twice the area, eV": -0.01, "higher_forms_without_the_electronic_search": {"HSE06": [{"eV_higher": 0.04, "net_spin_moment_mu_B": 1}], "r²SCAN": [{"eV_higher": 0.12, "net_spin_moment_mu_B": 1}, {"eV_higher": 1.44, "net_spin_moment_mu_B": 1, "new_bonds_angstrom": {"N38–N71": 1.46, "N42–N71": 1.47}, "broken_bonds_angstrom": {"N71–Ga83": 3.13, "N71–Ga84": 3.52, "N71–Ga87": 3.11}}]}}, {"charge": "−1", "formation_energy_eV": {"HSE06": 9.12, "HISS": 9.66, "r²SCAN": 8.29}, "in_HSE06": {"net_spin_moment_mu_B": 2, "atoms": [{"atom": "N38", "bonds_angstrom": {"Ga23": 1.921, "Ga50": 1.921, "Ga53": 1.927}, "bond_angles_degrees": [115.7, 115.9, 116.5], "iao_charge": -0.58, "iao_charge_in_the_clean_stack": -0.86}, {"atom": "N42", "bonds_angstrom": {"Ga27": 1.852, "Ga58": 1.862, "Ga59": 1.874}, "bond_angles_degrees": [111.3, 113.5, 114.5], "iao_charge": -0.9, "iao_charge_in_the_clean_stack": -0.85}, {"atom": "N39", "bonds_angstrom": {"Ga51": 1.932, "Ga57": 1.947, "Ga24": 1.967}, "bond_angles_degrees": [112.5, 118.9, 120.0], "iao_charge": -0.58, "iao_charge_in_the_clean_stack": -0.85}, {"atom": "N71", "bonds_angstrom": {"Ga84": 1.852, "Ga83": 1.857, "Ga87": 1.866}, "bond_angles_degrees": [112.9, 113.0, 113.5], "iao_charge": -0.91, "iao_charge_in_the_clean_stack": -0.85}], "distances_across_the_defect_angstrom": {"N42–N71": 3.45, "N38–N42": 3.47, "N38–N71": 3.49, "N42–N39": 3.56, "N38–N39": 3.65, "N39–N71": 3.67}, "largest_move_of_a_host_atom_angstrom": {"within 5 Å": 0.33, "beyond": 0.08}, "hirshfeld_spins": {"N39": 0.76, "N38": 0.75}, "hyperfine_couplings_MHz": [{"atom": "N38", "isotope": "N-14", "isotropic": 19.1, "principal_values": [-0.3, -0.1, 57.8]}, {"atom": "N39", "isotope": "N-14", "isotropic": 17.7, "principal_values": [-1.9, -1.8, 56.9]}, {"atom": "N42", "isotope": "N-14", "isotropic": 3.9, "principal_values": [2.3, 2.6, 6.8]}, {"atom": "N71", "isotope": "N-14", "isotropic": 3.0, "principal_values": [1.7, 1.9, 5.3]}], "localised_orbitals": [{"eV": 0.49, "spin": "up", "filling": 1.0, "share_on_the_near_atoms": 0.69, "largest_shares": {"N42": 0.34, "N71": 0.24}}, {"eV": 0.5, "spin": "down", "filling": 1.0, "share_on_the_near_atoms": 0.7, "largest_shares": {"N42": 0.28, "N71": 0.25}}, {"eV": 0.87, "spin": "up", "filling": 1.0, "share_on_the_near_atoms": 0.74, "largest_shares": {"N71": 0.37, "N42": 0.28}}, {"eV": 1.06, "spin": "down", "filling": 1.0, "share_on_the_near_atoms": 0.77, "largest_shares": {"N71": 0.35, "N42": 0.33}}, {"eV": 2.25, "spin": "down", "filling": 0.0, "share_on_the_near_atoms": 0.83, "largest_shares": {"N38": 0.37, "N39": 0.28}}, {"eV": 2.57, "spin": "down", "filling": 0.0, "share_on_the_near_atoms": 0.82, "largest_shares": {"N39": 0.41, "N38": 0.31}}], "included_correction_for_periodic_images_eV": 0.13, "near_atoms_angstrom": {"N42": [1.9, 0.51, -0.7], "N71": [0.0, -0.02, 2.14], "N38": [-0.47, -2.02, -0.69], "N39": [-1.53, 1.47, -0.84], "Ga59": [2.21, 2.21, 0.04], "Ga58": [3.06, -0.76, 0.0], "Ga57": [-0.83, 3.05, 0.06], "Ga27": [1.8, 0.52, -2.55], "Ga84": [-1.27, 1.22, 2.64], "Ga87": [1.74, 0.47, 2.61], "Ga50": [-2.22, -2.27, 0.06], "Ga51": [-3.09, 0.75, 0.03], "Ga23": [-0.4, -1.81, -2.6], "Ga53": [0.96, -3.05, 0.09], "Ga83": [-0.42, -1.76, 2.65], "N11": [0.0, -0.01, -3.25], "Ga24": [-1.34, 1.33, -2.8]}}, "change of HSE06's formation energy in a cell of twice the area, eV": -0.01, "higher_forms_without_the_electronic_search": {"r²SCAN": [{"eV_higher": 0.59, "net_spin_moment_mu_B": 0}, {"eV_higher": 1.8, "net_spin_moment_mu_B": 0, "new_bonds_angstrom": {"N37–N39": 1.67}, "broken_bonds_angstrom": {"N37–Ga60": 3.1}}, {"eV_higher": 2.24, "net_spin_moment_mu_B": 0, "new_bonds_angstrom": {"N38–Ga83": 2.07, "N71–N98": 1.67}, "broken_bonds_angstrom": {"Ga83–N98": 2.76, "Ga136–O153": 2.79}}]}}, {"charge": "−2", "formation_energy_eV": {"HSE06": 11.0, "HISS": 11.95, "r²SCAN": 9.69}, "in_HSE06": {"net_spin_moment_mu_B": 1, "atoms": [{"atom": "N38", "bonds_angstrom": {"Ga50": 1.843, "Ga23": 1.844, "Ga53": 1.854}, "bond_angles_degrees": [113.0, 113.8, 114.2], "iao_charge": -0.91, "iao_charge_in_the_clean_stack": -0.86}, {"atom": "N42", "bonds_angstrom": {"Ga27": 1.845, "Ga58": 1.852, "Ga59": 1.855}, "bond_angles_degrees": [113.1, 114.8, 114.9], "iao_charge": -0.91, "iao_charge_in_the_clean_stack": -0.85}, {"atom": "N39", "bonds_angstrom": {"Ga51": 1.927, "Ga57": 1.943, "Ga24": 1.962}, "bond_angles_degrees": [113.4, 119.1, 119.6], "iao_charge": -0.57, "iao_charge_in_the_clean_stack": -0.85}, {"atom": "N71", "bonds_angstrom": {"Ga84": 1.836, "Ga87": 1.849, "Ga83": 1.85}, "bond_angles_degrees": [114.8, 115.1, 115.6], "iao_charge": -0.92, "iao_charge_in_the_clean_stack": -0.85}], "distances_across_the_defect_angstrom": {"N38–N42": 3.44, "N38–N71": 3.49, "N42–N71": 3.53, "N38–N39": 3.57, "N42–N39": 3.59, "N39–N71": 3.73}, "largest_move_of_a_host_atom_angstrom": {"within 5 Å": 0.33, "beyond": 0.09}, "hirshfeld_spins": {"N39": 0.76}, "hyperfine_couplings_MHz": [{"atom": "N39", "isotope": "N-14", "isotropic": 36.2, "principal_values": [-3.1, -2.9, 114.7]}, {"atom": "Ga51", "isotope": "Ga-69", "isotropic": -108.7, "principal_values": [-110.3, -109.2, -106.6]}, {"atom": "Ga57", "isotope": "Ga-69", "isotropic": -107.3, "principal_values": [-108.7, -107.9, -105.4]}, {"atom": "Ga24", "isotope": "Ga-69", "isotropic": -94.3, "principal_values": [-99.2, -94.8, -89.0]}], "localised_orbitals": [{"eV": 1.4, "spin": "up", "filling": 1.0, "share_on_the_near_atoms": 0.77, "largest_shares": {"N71": 0.34, "N42": 0.3}}, {"eV": 1.45, "spin": "down", "filling": 1.0, "share_on_the_near_atoms": 0.77, "largest_shares": {"N71": 0.38, "N42": 0.26}}, {"eV": 1.46, "spin": "up", "filling": 1.0, "share_on_the_near_atoms": 0.79, "largest_shares": {"N38": 0.43, "N42": 0.16, "N71": 0.09}}, {"eV": 1.52, "spin": "down", "filling": 1.0, "share_on_the_near_atoms": 0.8, "largest_shares": {"N38": 0.44, "N42": 0.21}}, {"eV": 2.89, "spin": "down", "filling": 0.0, "share_on_the_near_atoms": 0.82, "largest_shares": {"N39": 0.68}}], "included_correction_for_periodic_images_eV": 0.49, "near_atoms_angstrom": {"N38": [-0.46, -1.92, -0.66], "N42": [1.93, 0.54, -0.7], "N71": [0.02, 0.0, 2.21], "N39": [-1.53, 1.47, -0.84], "Ga50": [-2.14, -2.27, 0.02], "Ga53": [0.88, -2.99, 0.05], "Ga23": [-0.41, -1.82, -2.5], "Ga59": [2.22, 2.22, 0.04], "Ga58": [3.05, -0.76, 0.0], "Ga27": [1.78, 0.52, -2.54], "Ga57": [-0.83, 3.05, 0.06], "Ga51": [-3.08, 0.73, 0.02], "Ga84": [-1.27, 1.23, 2.64], "Ga83": [-0.42, -1.76, 2.62], "Ga87": [1.75, 0.48, 2.61], "N11": [0.0, -0.01, -3.25], "Ga24": [-1.34, 1.32, -2.79]}}, "change of HSE06's formation energy in a cell of twice the area, eV": 0.0, "higher_forms_without_the_electronic_search": {"r²SCAN": [{"eV_higher": 0.04, "net_spin_moment_mu_B": 1, "broken_bonds_angstrom": {"Ga136–O153": 2.7}}]}}, {"charge": "−3", "formation_energy_eV": {"HSE06": 13.43, "HISS": 14.72, "r²SCAN": 11.67}, "in_HSE06": {"net_spin_moment_mu_B": 0, "atoms": [{"atom": "N38", "bonds_angstrom": {"Ga50": 1.837, "Ga23": 1.841, "Ga53": 1.841}, "bond_angles_degrees": [113.4, 114.0, 115.9], "iao_charge": -0.92, "iao_charge_in_the_clean_stack": -0.86}, {"atom": "N42", "bonds_angstrom": {"Ga58": 1.841, "Ga27": 1.842, "Ga59": 1.85}, "bond_angles_degrees": [114.5, 114.7, 115.7], "iao_charge": -0.92, "iao_charge_in_the_clean_stack": -0.85}, {"atom": "N39", "bonds_angstrom": {"Ga51": 1.844, "Ga57": 1.857, "Ga24": 1.861}, "bond_angles_degrees": [112.8, 118.0, 118.5], "iao_charge": -0.92, "iao_charge_in_the_clean_stack": -0.85}, {"atom": "N71", "bonds_angstrom": {"Ga84": 1.832, "Ga87": 1.838, "Ga83": 1.84}, "bond_angles_degrees": [116.6, 116.7, 117.1], "iao_charge": -0.92, "iao_charge_in_the_clean_stack": -0.85}, {"atom": "Ga136", "bonds_angstrom": {"N129": 1.871, "N122": 1.887, "N121": 1.898}, "bond_angles_degrees": [113.9, 117.5, 120.1], "iao_charge": 0.96, "iao_charge_in_the_clean_stack": 0.96}, {"atom": "O153", "bonds_angstrom": {"Si185": 1.624, "Ga150": 1.85}, "bond_angles_degrees": [115.7], "iao_charge": -0.87, "iao_charge_in_the_clean_stack": -0.81}, {"atom": "Ga149", "bonds_angstrom": {"N123": 1.866, "N133": 1.884, "N135": 1.889}, "bond_angles_degrees": [114.5, 118.6, 119.0], "iao_charge": 0.96, "iao_charge_in_the_clean_stack": 0.98}, {"atom": "O152", "bonds_angstrom": {"Si201": 1.593, "Ga148": 1.813}, "bond_angles_degrees": [126.9], "iao_charge": -0.88, "iao_charge_in_the_clean_stack": -0.81}], "distances_across_the_defect_angstrom": {"N38–N42": 3.46, "N38–N71": 3.55, "N38–N39": 3.56, "N42–N39": 3.58, "N42–N71": 3.59, "N39–N71": 3.75}, "broken_bonds_angstrom": {"Ga136–O153": 2.93, "Ga149–O152": 3.23}, "largest_move_of_a_host_atom_angstrom": {"within 5 Å": 0.3, "beyond": 0.9}, "localised_orbitals": [{"eV": 1.18, "spin": "both", "filling": 1.0, "share_on_the_near_atoms": 0.7, "largest_shares": {"N71": 0.22, "N42": 0.14, "N38": 0.13, "N39": 0.12}}, {"eV": 1.76, "spin": "both", "filling": 1.0, "share_on_the_near_atoms": 0.76, "largest_shares": {"N71": 0.42, "N39": 0.13, "N42": 0.09}}, {"eV": 1.91, "spin": "both", "filling": 1.0, "share_on_the_near_atoms": 0.81, "largest_shares": {"N42": 0.32, "N38": 0.2, "N39": 0.17}}, {"eV": 2.03, "spin": "both", "filling": 1.0, "share_on_the_near_atoms": 0.77, "largest_shares": {"N38": 0.3, "N39": 0.25, "N42": 0.12}}], "included_correction_for_periodic_images_eV": 1.26, "near_atoms_angstrom": {"N38": [-0.44, -1.92, -0.67], "N42": [1.97, 0.56, -0.7], "N39": [-1.49, 1.48, -0.83], "N71": [0.04, 0.03, 2.27], "Ga50": [-2.13, -2.2, 0.01], "Ga23": [-0.4, -1.78, -2.5], "Ga53": [0.9, -2.97, 0.04], "Ga51": [-3.01, 0.81, -0.03], "Ga27": [1.77, 0.55, -2.53], "Ga57": [-0.86, 3.02, -0.01], "Ga59": [2.21, 2.25, 0.02], "Ga83": [-0.4, -1.73, 2.61], "Ga84": [-1.26, 1.28, 2.6], "Ga58": [3.08, -0.73, -0.01], "Ga87": [1.78, 0.52, 2.6], "N11": [0.0, 0.02, -3.25], "Ga24": [-1.33, 1.36, -2.68], "N133": [3.11, -0.74, 7.27], "N123": [-5.24, -1.49, 7.03], "Ga149": [4.92, -0.25, 7.47], "N135": [5.42, 1.55, 7.2], "N121": [-3.87, 3.86, 7.34], "Ga150": [4.12, 2.88, 7.77], "N129": [4.45, 4.64, 7.02], "N122": [-4.42, -4.54, 7.15], "Ga148": [5.73, -3.23, 7.71], "Ga136": [-5.28, 5.12, 7.49], "O153": [4.86, 3.36, 9.39], "O152": [5.65, -2.7, 9.44], "Si201": [4.37, -2.73, 10.39], "Si185": [3.89, 4.21, 10.39]}}, "change of HSE06's formation energy in a cell of twice the area, eV": -0.1}], "to_add_to_HSE06's_formation_energies_eV": {"with Ga from GaN that is in equilibrium with the element N": -1.12}, "agreement_of_the_functionals": {"formation_energies_of_one_sign": "8 of 8"}, "run_times": ["r²SCAN relaxation in our DFT code, 78 runs (265 to 266 atoms): 59 to 3,277 s each on 16 vCPUs (AMD EPYC, AMD EPYC 9755, Intel Xeon, Intel Xeon 6975P-C, Intel Xeon Platinum 8488C).", "search of the defect's forms with the learned potential PET-MAD, 2 runs (265 atoms): 424 to 531 s each on 16 vCPUs (AMD EPYC).", "r²SCAN single point with a search for lower states in our DFT code, 10 runs (265 to 266 atoms): 178 to 1,404 s each on 16 vCPUs (AMD EPYC, Intel Xeon).", "r²SCAN rough single points on the proposed forms in our DFT code, 4 runs (265 atoms): 115 to 449 s each on 16 vCPUs (AMD EPYC 9R45, Intel Xeon).", "relaxations with a learned potential, and not DFT, 16 runs (265 atoms): 8 to 20 s each on one shared H100.", "HSE06 relaxation in our DFT code, 6 runs (265 to 266 atoms): 371 to 2,155 s each on 16 vCPUs (AMD EPYC, Intel Xeon).", "HSE06 single point with a search for lower states in our DFT code (266 atoms): 41 s on one H200.", "HSE06 relaxation in our DFT code, 8 runs (265 atoms): 471 to 2,234 s each on 32 vCPUs (AMD EPYC, Intel Xeon).", "HSE06 single point with a search for lower states in our DFT code, 21 runs (265 atoms): 40 to 158 s each on one H100.", "HISS single point with a search for lower states in our DFT code, 8 runs (265 atoms): 55 to 124 s each on one H100.", "HISS single point with a search for lower states in our DFT code (266 atoms): 93 s on one H200.", "TASK single point with a search for lower states in our DFT code, 8 runs (265 atoms): 13 to 38 s each on one H100.", "TASK single point with a search for lower states in our DFT code (266 atoms): 142 s on 16 vCPUs (AMD EPYC).", "r²SCAN relaxation in our DFT code (266 atoms): 13 s on one H100.", "HSE06 relaxation in our DFT code (532 atoms): 36 s on one H200.", "HSE06 relaxation in our DFT code, 8 runs (531 atoms): 47 to 125 s each on one H100."]}